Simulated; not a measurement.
{"formula": "Nb6IrAl", "space_group": "Pm-3", "property": "relaxed structure and formation energy", "method": {"name": "r²SCAN", "program": "dft", "known_error": "On alloys and other crystals with few anions or none in our tests, it missed measured formation enthalpies by 0.05 eV per atom and volumes by 1.5% on average. Its competing phases and elements may have used any of our builds. Put on one zero, their energies agreed within 0.13 meV per atom in nine of ten, but about one magnetic run in fifty ended in another state."}, "notes": ["A learned potential took the relaxation's first steps, and DFT finished it. No distortion of lower symmetry was looked for, except any that an order of spins or orbitals brings, so the crystal may be unstable against one.", "The values with spin–orbit coupling rest on a further run, with no atom moved. All the others leave it out.", "The hull is built from a list of measured and predicted phases of these elements, in the same method. Most of those were relaxed by a learned potential and then loosely by DFT, which in a few left the potential's cell as it was.", "In our tests the cohesive energies of 22 transition metals missed by 0.4 eV per atom on average, and a compound carries its elements' errors in proportion.", "The states at the Fermi level are averaged over about 0.1 eV.", "The formation energy is relative to bcc Nb, fcc Ir and fcc Al.", "Our list of phases has no other structure of this formula, so none was compared."], "values": {"formation_energy_eV_per_atom": -0.383, "energy_above_hull_meV_per_atom": 0, "cohesive_energy_eV_per_atom": 6.55, "band_gap_eV": 0.0, "states_at_fermi_level_per_eV_per_atom": 0.78, "unenhanced_sommerfeld_coefficient_mJ_per_K2_per_mol_of_atoms": 1.84, "density_g_per_cm3": 9.39, "volume_Å3_per_atom": 17.18, "magnetic_order": "none", "formation_energy_with_spin_orbit_eV_per_atom": -0.389, "band_gap_with_spin_orbit_eV": 0.0, "states_at_fermi_level_with_spin_orbit_per_eV_per_atom": 0.78, "dimensions_of_bonding": 3, "is_polar": false, "nearest_neighbours_Å": {"Nb–Nb": 2.54, "Nb–Ir": 2.88, "Nb–Al": 2.89}, "neighbours": {"Nb": "10 Nb (1 at 2.54, 1 at 2.62 and 8 at 3.16 Å), 2 Ir at 2.88 Å and 2 Al at 2.89 Å", "Ir": "12 Nb at 2.88 Å [icosahedron]", "Al": "12 Nb at 2.89 Å [icosahedron]"}, "lowest_mixture_of_other_formulas": [{"formula": "Nb3Ir", "space_group": "Pm-3n", "share_of_atoms": 0.458, "formation_energy_eV_per_atom": -0.487, "structure_is_from": "the Materials Project"}, {"formula": "Nb2Al", "space_group": "P4_2/mnm", "share_of_atoms": 0.375, "formation_energy_eV_per_atom": -0.349, "structure_is_from": "the Materials Project"}, {"formula": "Nb15Ir", "space_group": "Pm-3m", "share_of_atoms": 0.167, "formation_energy_eV_per_atom": -0.126, "structure_is_from": "our own calculations"}], "energy_above_that_mixture_meV_per_atom": -8}, "structure": {"cell": {"a": 5.16}, "sites": [["Nb", "6f", 0.2464, 0, 0.5], ["Ir", "1a", 0, 0, 0], ["Al", "1b", 0.5, 0.5, 0.5]], "relaxed_in": "r²SCAN", "before_relaxation": {"source": "a calculated one from the Open Quantum Materials Database", "space_group": "Pm-3", "cell": {"a": 5.184}, "sites": [["Nb", "6f", 0.2475, 0, 0.5], ["Ir", "1a", 0, 0, 0], ["Al", "1b", 0.5, 0.5, 0.5]]}}, "notes_on_the_results": {"notes": ["The relaxed crystal is itself among the listed phases, one from OQMD.", "No lower state came from starting with parallel spins."]}, "run_times": {"relaxation_and_ground_state": ["The learned potential PET-MAD, first guess at the structure, which DFT may not use (8 atoms): 9 s on 4 vCPUs (Intel Xeon).", "r²SCAN single point, 5 runs (8 atoms): from 5 s (250 k-points, light settings) to 10 s (5×5×5 k-mesh, spin-polarised) on 4 vCPUs (AMD EPYC), summing to 42 s.", "r²SCAN relaxation (8 atoms, 250 k-points, 5 steps): 13 s on 4 vCPUs (AMD EPYC).", "r²SCAN single point with band energies (8 atoms, 432 k-points, bands at 100 k-points): 14 s on 4 vCPUs (AMD EPYC).", "r²SCAN single point with density of states (8 atoms, 128 k-points, 1,024-point k-mesh for the density of states): 11 s on 4 vCPUs (AMD EPYC).", "r²SCAN+SOC single point with density of states (8 atoms, 128 k-points, 1,024-point k-mesh for the density of states): 9 s on 16 vCPUs (AMD EPYC).", "Together these used 8.3 vCPU-minutes."]}}